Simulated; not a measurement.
{"formula": "ZrTiNi2Cu2Al2", "space_group": "P-4m2", "property": "electric field gradients and quadrupole couplings", "method": {"name": "r²SCAN", "program": "our DFT code", "known_error": "In our tests on 74 crystals, 83 quadrupole couplings of various elements lay typically 10% from the measured ones, and within 25% four times in five, though small ones can be far off."}, "notes": ["The gradients are for atoms at rest. Vzz is the tensor's principal value of largest size. A coupling is the size of eQVzz/h, for the isotope's tabulated quadrupole moment Q (Stone, IAEA, INDC(NDS)-0833, 2021). A site's number counts its element's sites in the structure's order.", "The gradient at Ni is less sure than the known error says. In our repeats of gradients over 0.3 × 10²¹ V/m² that passed our other checks, our DFT code's and VASP's sizes differed by over a quarter at 17 of 48 sites of Ni and 12 of 44 of Ir, against 4% of all others."], "caution": "Some of these results are doubtful; see the notes after them.", "structure": {"cell": {"a": 4.252, "c": 6.059}, "sites": [["Zr", "1a", 0, 0, 0], ["Ti", "1c", 0.5, 0.5, 0.5], ["Ni", "2g", 0, 0.5, 0.2662], ["Cu", "2g", 0, 0.5, 0.7305], ["Al", "1b", 0.5, 0.5, 0], ["Al", "1d", 0, 0, 0.5]], "relaxed_in": "r²SCAN", "starting_structure": "a calculated one from the Open Quantum Materials Database"}, "values": {"sites": {"Zr": {"Vzz_1e21_V_per_m2": -1.49, "asymmetry": 0.0, "isotope": "91Zr", "quadrupole_coupling_size_MHz": 6.35, "highest_NQR_line_MHz": 1.9}, "Ti": {"Vzz_1e21_V_per_m2": 1.1, "asymmetry": 0.0, "isotope": "49Ti", "quadrupole_coupling_size_MHz": 6.59, "highest_NQR_line_MHz": 1.41}, "Ni": {"Vzz_1e21_V_per_m2": 0.64, "asymmetry": 0.58, "isotope": "61Ni", "quadrupole_coupling_size_MHz": 2.52, "highest_NQR_line_MHz": 1.33}, "Cu": {"Vzz_1e21_V_per_m2": 0.69, "asymmetry": 0.67, "Vzz_axis": "at right angles to c", "isotope": "63Cu", "quadrupole_coupling_size_MHz": 3.69, "highest_NQR_line_MHz": 1.98}, "Al1": {"Vzz_1e21_V_per_m2": 0.53, "asymmetry": 0.0, "isotope": "27Al", "quadrupole_coupling_size_MHz": 1.87, "highest_NQR_line_MHz": 0.561}, "Al2": {"Vzz_1e21_V_per_m2": -0.28, "asymmetry": 0.0, "isotope": "27Al", "quadrupole_coupling_size_MHz": 0.98, "highest_NQR_line_MHz": 0.294}}}, "ground_state": {"method": "r²SCAN", "program": "our DFT code", "energy_above_hull_meV_per_atom": 20, "magnetic_order": "none"}, "notes_on_the_results": {"notes": ["By Löwdin's projections, Cu's d orbitals hold 9.68 electrons, and dxy + dx²−y² − (dxz + dyz)/2 − dz² is 0.00, with z along the axis of Vzz. These counts move charge from anions to cations, so they compare only between sites with like neighbours, and to about 0.03 electron. A positive imbalance makes Vzz more positive, but uneven p orbitals, which aren't counted, often outweigh it.", "At Zr, Ti, Ni, Al1 and Al2, a coarser mesh of k-points may change the gradient by up to a quarter, or by 0.04 × 10²¹ V/m² where it is small."]}, "run_times": {"this_property": ["Our DFT code, r²SCAN single point with electric field gradients (8 atoms, 3,528 k-points): 27 s on 16 vCPUs (Intel Xeon).", "Our DFT code, r²SCAN single point with electric field gradients (8 atoms, 1,694 k-points): 66 s on 4 vCPUs (Intel Xeon).", "Our DFT code, r²SCAN single point (8 atoms, 768 k-points): 30 s on 4 vCPUs (Intel Xeon).", "Together these used 14 vCPU-minutes."]}}